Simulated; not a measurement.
{"formula": "C26H22N4O2", "space_group": "P-1", "property": "refractive index and optical absorption", "method": {"name": "r²SCAN+rVV10 by independent particles, moved to HSE06's gap, without excitons, local fields, phonons or spin–orbit coupling", "program": "dft", "known_error": "In our tests on three crystals of molecules or rare-gas atoms the refractive index was 6 to 9% too high, partly because their relaxed cells are denser than the measured ones."}, "notes": ["Local fields, which are strong in a molecule or a molecular ion, would lower the index most along its bonds, and can halve the birefringence, though they hardly changed a carbonate's.", "The onsets rest on HSE06's gap, which is too narrow in such crystals, and leave out excitons, which lower a real edge and so take back much of that error, or reverse it. In our two tests, that gap lay 0.3 and 0.4 eV above the measured edge of absorption.", "Coordinates of k are in the reciprocal axes of the conventional cell.", "The remaining notes are on the crystal's structure and ground state.", "In a crystal of molecules, the gap in r²SCAN+rVV10 was typically 35 to 45% narrower than by G₀W₀ in our tests."], "structure": {"cell": {"a": 7.784, "b": 8.266, "c": 9.043, "alpha": 111.02, "beta": 109.57, "gamma": 95.57}, "sites": [["C", "2i", 0.033, 0.2215, 0.4714], ["C", "2i", 0.0622, 0.3497, 0.0139], ["C", "2i", 0.1181, 0.0976, 0.3895], ["C", "2i", 0.1271, 0.3212, 0.6496], ["C", "2i", 0.1266, 0.6658, 0.0803], ["C", "2i", 0.1518, 0.7598, 0.6273], ["C", "2i", 0.1883, 0.5177, 0.0943], ["C", "2i", 0.2147, 0.8078, 0.8048], ["C", "2i", 0.2736, 0.699, 0.5479], ["C", "2i", 0.2888, 0.0791, 0.4875], ["C", "2i", 0.2975, 0.2922, 0.7355], ["C", "2i", 0.3934, 0.7966, 0.8938], ["C", "2i", 0.4507, 0.6952, 0.648], ["H", "2i", 0.0507, 0.0136, 0.252], ["H", "2i", 0.0711, 0.421, 0.7221], ["H", "2i", 0.1256, 0.8531, 0.8731], ["H", "2i", 0.2264, 0.7951, 0.144], ["H", "2i", 0.2566, 0.2273, 0.08], ["H", "2i", 0.2343, 0.6615, 0.4111], ["H", "2i", 0.3356, 0.5335, 0.1686], ["H", "2i", 0.3559, 0.9826, 0.4252], ["H", "2i", 0.3714, 0.3686, 0.8743], ["H", "2i", 0.4461, 0.8335, 0.032], ["H", "2i", 0.4492, 0.3451, 0.409], ["O", "2i", 0.1153, 0.2014, 0.0235], ["N", "2i", 0.3798, 0.1738, 0.6582], ["N", "2i", 0.4884, 0.256, 0.1817]], "relaxed_in": "r²SCAN+rVV10", "starting_structure": "a measured one from the Crystallography Open Database"}, "values": {"refractive_index_at_long_wavelengths": 1.83, "electronic_permittivity": 3.35, "refractive_index_at_589_nm": 1.89, "refractive_index_at_589_nm_by_polarisation": {"at 34° from b": 1.64, "at 41° from c": 1.91, "at 38° from a": 2.1}, "birefringence_at_long_wavelengths": 0.406, "birefringence_at_589_nm": 0.461, "abbe_number": 15, "onset_of_direct_absorption_at_1_per_μm_eV": 2.85, "onset_above_band_gap_eV": 0.01, "onset_of_direct_absorption_at_10_per_μm_eV": 4.44, "direct_absorption_at_589_nm_per_μm": 0, "efficiency_of_an_ideal_solar_cell_0.5_μm_thick_by_direct_absorption_percent": 2.7}, "ground_state": {"method": "r²SCAN+rVV10", "program": "dft", "energy_above_hull_meV_per_atom": 203, "magnetic_order": "none"}, "notes_on_the_results": {"notes": ["Every transition is moved up by 0.84 eV, which makes the least direct gap 2.84 eV, as in HSE06. That is also its band gap.", "The transition across r²SCAN+rVV10's least direct gap, at the zone-boundary point k = (0.5, 0.5, −0.5), is weak: its Kane energy 2|p|²/m is 0.06 eV, as a mean over polarisations. The first transition at that point whose mean Kane energy is 1 eV or more lies 1.87 eV higher.", "Some polarisation reaches 1 per μm at 2.84 eV, and each has done so by 4.03 eV. But they don't all reach it at once until 4.23 eV.", "Up to 10 eV, the mean ε₂, smoothed by 0.1 eV, has 5 peaks, of which the lowest in energy and the most prominent are 4.7 at 4.8 eV, 4.7 at 5.2 eV, 3.7 at 6.2 eV and 2.6 at 7.1 eV.", "Sunlight (AM1.5G) offers 2.8 mA/cm² above the band gap of 2.84 eV, of which a film 500 nm thick on a mirror, with no reflection at its front, absorbs 1.1. With only the radiative loss of a perfect absorber with that gap, a film's efficiency would be 2.7%.", "The remaining notes are on the crystal's structure and ground state.", "Its volume ends 6% smaller than in the measured structure from which it began. The calculation leaves out thermal and zero-point expansion."]}, "run_times": {"this_property": ["HSE06 single point with band energies (54 atoms, 3×3×3 k-mesh, bands at 8 k-points): 61 s on 32 vCPUs (Intel Xeon).", "r²SCAN+rVV10 single point with independent-particle optics (54 atoms, 36 k-points, 204 bands, k·p interpolation between the k-points): 39 s on 16 vCPUs (AMD EPYC).", "r²SCAN+rVV10 single point with independent-particle optics (54 atoms, 36 k-points, 1 k-point for the optics, 69 empty bands): 26 s on 16 vCPUs (AMD EPYC).", "Together these used 50 vCPU-minutes."]}}